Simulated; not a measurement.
{"series": "Wet etching of SiH(SiH₃)₂–H, with 6 further water molecules", "what_changes": "the etchant", "about": "These values are gathered from the members' own records, and the series may have further members that aren't given here. A pair of members is compared in the methods that have both. The methods disagree on it if two put it in opposite orders, each by more than any stated margin, and it's otherwise too close to tell if one is within that margin. Signs are counted likewise. A percentage is null where the mean size is within the margin. Agreement between methods doesn't show that they're right.", "quantities": [{"quantity": "the free-energy barrier at 25 °C, in kJ/mol, as the largest rise from the separate reactants, their complex or an intermediate", "methods_and_checks": ["Each cluster is a free molecule, whose name gives the bond that breaks after a dash, or as atoms 1 and 2 of its SMILES, and one step's rate isn't a film's etch rate. The functionals' values are def2-TZVPD single points by PySCF 2.15.1, in SMD water unless another continuum is named, on B3LYP-D4's structures, which a learned potential proposed, and with B3LYP-D4's vibrations. Any CCSD(T) is Psi4 1.11's DLPNO, with MP2's correction to the basis limit and ωB97M-V's solvation. The separate reactants are the cluster alone, and the etchant with its waters, each at 1 mol/L but for water, which is pure. Every method's barrier is along the path whose top is the lowest found by ωB97M-V, though it may start from a minimum beside that path, and every method's highest free energy is on that same path, which needn't be the lowest by the other methods. These calculations missed their check against measurements. ωB97M-V's barriers are 13 kJ/mol (17%) off on average for molecules in water, and order 49 of 53 clearly different pairs rightly, but its differences are about as far off as the measured ones are large. Against films' etch rates it's 27 kJ/mol (30%) off for Si, Ge and their compounds, and 44 (54%) too low for metals' oxides. It orders only 24 of 35 clear pairs of films rightly, and wrongly makes nitride faster than silica in dilute HF, and Ge slower than Si in H₂O₂.", {"for": ["OH⁻"], "about": "Water's own path also runs in such a bath, so a barrier above water's doesn't mean that this etchant slows the step."}, {"for": ["H₂O₂, as an oxidant", "HO₂⁻, as an oxidant"], "about": "In our oxidations by peroxides, ωB97M-V is on average 14 kJ/mol (about 12% of the barrier) above CCSD(T) at 100 highest saddles whose O–O is over 1.7 Å, by up to 49, but on average level with it at 292 shorter ones. So a barrier with a long O–O is probably too high, and its choice between two mechanisms with unlike O–O lengths is unreliable."}, {"for": ["H₂O₂, as an oxidant", "HO₂⁻, as an oxidant"], "about": "The products' complex is the lowest oxidised form that was found, which may lie further steps beyond the last saddle."}], "members": [{"member": "water", "note": "Associative.", "ωB97M-V": 115.8, "PBE0-D3(BJ)": 99.5, "r²SCAN-D4": 94.5, "LC-ωPBE-D3(BJ)": 109.6, "ωB97M-V in C-PCM": 121.0}, {"member": "OH⁻", "note": "Associative.", "ωB97M-V": 76.2, "PBE0-D3(BJ)": 68.6, "r²SCAN-D4": 64.1, "LC-ωPBE-D3(BJ)": 78.6, "ωB97M-V in C-PCM": 74.6}, {"member": "HF", "note": "Associative.", "ωB97M-V": 83.9, "PBE0-D3(BJ)": 80.2, "r²SCAN-D4": 77.0, "LC-ωPBE-D3(BJ)": 87.0, "ωB97M-V in C-PCM": 92.2}, {"member": "F⁻", "note": "Associative.", "ωB97M-V": 126.2, "PBE0-D3(BJ)": 118.2, "r²SCAN-D4": 108.5, "LC-ωPBE-D3(BJ)": 131.1, "ωB97M-V in C-PCM": 116.0}, {"member": "HF₂⁻", "note": "Associative.", "ωB97M-V": 84.9, "PBE0-D3(BJ)": 83.0, "r²SCAN-D4": 85.4, "LC-ωPBE-D3(BJ)": 84.2, "ωB97M-V in C-PCM": 87.0}, {"member": "H₂O₂, as an oxidant", "note": "Oxidation in several steps.", "ωB97M-V": 145.4, "PBE0-D3(BJ)": 132.2, "r²SCAN-D4": 99.8, "LC-ωPBE-D3(BJ)": 168.7, "ωB97M-V in C-PCM": 151.1}, {"member": "HO₂⁻, as an oxidant", "note": "Oxidation in several steps.", "ωB97M-V": 100.0, "PBE0-D3(BJ)": 83.8, "r²SCAN-D4": 54.8, "LC-ωPBE-D3(BJ)": 125.3, "ωB97M-V in C-PCM": 88.7}], "agreement": {"margin": 4.0, "all methods": {"on_each_member's_sign": {"agree": 7, "disagree": 0}, "on_each_pair's_order": {"agree": 14, "disagree": 7}}, "PBE0-D3(BJ) against ωB97M-V": {"on_each_member's_sign": {"agree": 7, "disagree": 0}, "on_each_pair's_order": {"agree": 18, "disagree": 0, "too_close_to_tell": 3}, "mean_difference": -9.56, "mean_absolute_difference_as_percent_of_the_mean_size": 9.1, "mean_absolute_difference_in_changes_between_members_as_percent_of_their_mean_size": 22.8}, "r²SCAN-D4 against ωB97M-V": {"on_each_member's_sign": {"agree": 7, "disagree": 0}, "on_each_pair's_order": {"agree": 16, "disagree": 4, "too_close_to_tell": 1}, "mean_difference": -21.2, "mean_absolute_difference_as_percent_of_the_mean_size": 20.4, "mean_absolute_difference_in_changes_between_members_as_percent_of_their_mean_size": 69.4}, "LC-ωPBE-D3(BJ) against ωB97M-V": {"on_each_member's_sign": {"agree": 7, "disagree": 0}, "on_each_pair's_order": {"agree": 19, "disagree": 1, "too_close_to_tell": 1}, "mean_difference": 7.44, "mean_absolute_difference_as_percent_of_the_mean_size": 9.0, "mean_absolute_difference_in_changes_between_members_as_percent_of_their_mean_size": 44.9}, "ωB97M-V in C-PCM against ωB97M-V": {"on_each_member's_sign": {"agree": 7, "disagree": 0}, "on_each_pair's_order": {"agree": 17, "disagree": 1, "too_close_to_tell": 3}, "mean_difference": -0.257, "mean_absolute_difference_as_percent_of_the_mean_size": 6.1, "mean_absolute_difference_in_changes_between_members_as_percent_of_their_mean_size": 30.1}}}, {"quantity": "the path's highest free energy above the separate reactants at 25 °C, in kJ/mol", "methods_and_checks": ["Each cluster is a free molecule, whose name gives the bond that breaks after a dash, or as atoms 1 and 2 of its SMILES, and one step's rate isn't a film's etch rate. The functionals' values are def2-TZVPD single points by PySCF 2.15.1, in SMD water unless another continuum is named, on B3LYP-D4's structures, which a learned potential proposed, and with B3LYP-D4's vibrations. Any CCSD(T) is Psi4 1.11's DLPNO, with MP2's correction to the basis limit and ωB97M-V's solvation. The separate reactants are the cluster alone, and the etchant with its waters, each at 1 mol/L but for water, which is pure. Every method's barrier is along the path whose top is the lowest found by ωB97M-V, though it may start from a minimum beside that path, and every method's highest free energy is on that same path, which needn't be the lowest by the other methods. These calculations missed their check against measurements. ωB97M-V's barriers are 13 kJ/mol (17%) off on average for molecules in water, and order 49 of 53 clearly different pairs rightly, but its differences are about as far off as the measured ones are large. Against films' etch rates it's 27 kJ/mol (30%) off for Si, Ge and their compounds, and 44 (54%) too low for metals' oxides. It orders only 24 of 35 clear pairs of films rightly, and wrongly makes nitride faster than silica in dilute HF, and Ge slower than Si in H₂O₂.", {"for": ["OH⁻"], "about": "Water's own path also runs in such a bath, so a barrier above water's doesn't mean that this etchant slows the step."}, {"for": ["H₂O₂, as an oxidant", "HO₂⁻, as an oxidant"], "about": "In our oxidations by peroxides, ωB97M-V is on average 14 kJ/mol (about 12% of the barrier) above CCSD(T) at 100 highest saddles whose O–O is over 1.7 Å, by up to 49, but on average level with it at 292 shorter ones. So a barrier with a long O–O is probably too high, and its choice between two mechanisms with unlike O–O lengths is unreliable."}, {"for": ["H₂O₂, as an oxidant", "HO₂⁻, as an oxidant"], "about": "The products' complex is the lowest oxidised form that was found, which may lie further steps beyond the last saddle."}], "members": [{"member": "water", "ωB97M-V": 115.8, "PBE0-D3(BJ)": 99.5, "r²SCAN-D4": 94.5, "LC-ωPBE-D3(BJ)": 109.6, "ωB97M-V in C-PCM": 121.0}, {"member": "OH⁻", "ωB97M-V": 76.2, "PBE0-D3(BJ)": 68.6, "r²SCAN-D4": 64.1, "LC-ωPBE-D3(BJ)": 78.6, "ωB97M-V in C-PCM": 74.6}, {"member": "HF", "ωB97M-V": 83.9, "PBE0-D3(BJ)": 80.2, "r²SCAN-D4": 77.0, "LC-ωPBE-D3(BJ)": 87.0, "ωB97M-V in C-PCM": 92.2}, {"member": "F⁻", "ωB97M-V": 126.2, "PBE0-D3(BJ)": 118.2, "r²SCAN-D4": 108.5, "LC-ωPBE-D3(BJ)": 131.1, "ωB97M-V in C-PCM": 116.0}, {"member": "HF₂⁻", "ωB97M-V": 84.9, "PBE0-D3(BJ)": 83.0, "r²SCAN-D4": 85.4, "LC-ωPBE-D3(BJ)": 84.2, "ωB97M-V in C-PCM": 87.0}, {"member": "H₂O₂, as an oxidant", "ωB97M-V": 145.4, "PBE0-D3(BJ)": 132.2, "r²SCAN-D4": 99.8, "LC-ωPBE-D3(BJ)": 168.7, "ωB97M-V in C-PCM": 151.1}, {"member": "HO₂⁻, as an oxidant", "ωB97M-V": 100.0, "PBE0-D3(BJ)": 83.8, "r²SCAN-D4": 54.8, "LC-ωPBE-D3(BJ)": 125.3, "ωB97M-V in C-PCM": 88.7}], "agreement": {"margin": 4.0, "all methods": {"on_each_member's_sign": {"agree": 7, "disagree": 0}, "on_each_pair's_order": {"agree": 14, "disagree": 7}}, "PBE0-D3(BJ) against ωB97M-V": {"on_each_member's_sign": {"agree": 7, "disagree": 0}, "on_each_pair's_order": {"agree": 18, "disagree": 0, "too_close_to_tell": 3}, "mean_difference": -9.56, "mean_absolute_difference_as_percent_of_the_mean_size": 9.1, "mean_absolute_difference_in_changes_between_members_as_percent_of_their_mean_size": 22.8}, "r²SCAN-D4 against ωB97M-V": {"on_each_member's_sign": {"agree": 7, "disagree": 0}, "on_each_pair's_order": {"agree": 16, "disagree": 4, "too_close_to_tell": 1}, "mean_difference": -21.2, "mean_absolute_difference_as_percent_of_the_mean_size": 20.4, "mean_absolute_difference_in_changes_between_members_as_percent_of_their_mean_size": 69.4}, "LC-ωPBE-D3(BJ) against ωB97M-V": {"on_each_member's_sign": {"agree": 7, "disagree": 0}, "on_each_pair's_order": {"agree": 19, "disagree": 1, "too_close_to_tell": 1}, "mean_difference": 7.44, "mean_absolute_difference_as_percent_of_the_mean_size": 9.0, "mean_absolute_difference_in_changes_between_members_as_percent_of_their_mean_size": 44.9}, "ωB97M-V in C-PCM against ωB97M-V": {"on_each_member's_sign": {"agree": 7, "disagree": 0}, "on_each_pair's_order": {"agree": 17, "disagree": 1, "too_close_to_tell": 3}, "mean_difference": -0.257, "mean_absolute_difference_as_percent_of_the_mean_size": 6.1, "mean_absolute_difference_in_changes_between_members_as_percent_of_their_mean_size": 30.1}}}, {"quantity": "the free energy of the whole reaction with the neutral reagent, between separate molecules with no explicit water at 25 °C, in kJ/mol", "methods_and_checks": ["Each cluster is a free molecule, whose name gives the bond that breaks after a dash, or as atoms 1 and 2 of its SMILES, and one step's rate isn't a film's etch rate. The functionals' values are def2-TZVPD single points by PySCF 2.15.1, in SMD water unless another continuum is named, on B3LYP-D4's structures, which a learned potential proposed, and with B3LYP-D4's vibrations. Any CCSD(T) is Psi4 1.11's DLPNO, with MP2's correction to the basis limit and ωB97M-V's solvation. The separate reactants are the cluster alone, and the etchant with its waters, each at 1 mol/L but for water, which is pure.", "Against eight measured equilibria, ωB97M-V's net reactions are 28 kJ/mol (109%) too favourable for the four in which HF replaces a borate's OH, and 6 (47%) off on average for the rest.", {"for": ["HF"], "about": "Against the NBS tables (Wagman et al., J. Phys. Chem. Ref. Data 11, Suppl. 2, 1982), ωB97M-V in SMD hydrates a lone HF 14 kJ/mol (43%) too weakly, and a water 4 kJ/mol (16%) too strongly, which by itself makes the side with HF too high."}], "members": [{"member": "water", "ωB97M-V": -41.3, "PBE0-D3(BJ)": -34.7, "r²SCAN-D4": -45.9, "LC-ωPBE-D3(BJ)": -37.4, "CCSD(T)": -39.3, "ωB97M-V in C-PCM": -48.6}, {"member": "HF", "ωB97M-V": -73.3, "PBE0-D3(BJ)": -63.7, "r²SCAN-D4": -78.0, "LC-ωPBE-D3(BJ)": -67.9, "CCSD(T)": -70.8, "ωB97M-V in C-PCM": -77.9}, {"member": "H₂O₂, as an oxidant", "ωB97M-V": -398.8, "PBE0-D3(BJ)": -393.0, "r²SCAN-D4": -395.1, "LC-ωPBE-D3(BJ)": -399.4, "CCSD(T)": -409.6, "ωB97M-V in C-PCM": -396.2}], "agreement": {"margin": 4.0, "all methods": {"on_each_member's_sign": {"agree": 3, "disagree": 0}, "on_each_pair's_order": {"agree": 3, "disagree": 0}}, "PBE0-D3(BJ) against ωB97M-V": {"on_each_member's_sign": {"agree": 3, "disagree": 0}, "on_each_pair's_order": {"agree": 3, "disagree": 0}, "mean_difference": 7.33, "mean_absolute_difference_as_percent_of_the_mean_size": 4.3, "mean_absolute_difference_in_changes_between_members_as_percent_of_their_mean_size": 1.1}, "r²SCAN-D4 against ωB97M-V": {"on_each_member's_sign": {"agree": 3, "disagree": 0}, "on_each_pair's_order": {"agree": 3, "disagree": 0}, "mean_difference": -1.87, "mean_absolute_difference_as_percent_of_the_mean_size": 2.5, "mean_absolute_difference_in_changes_between_members_as_percent_of_their_mean_size": 2.3}, "LC-ωPBE-D3(BJ) against ωB97M-V": {"on_each_member's_sign": {"agree": 3, "disagree": 0}, "on_each_pair's_order": {"agree": 3, "disagree": 0}, "mean_difference": 2.9, "mean_absolute_difference_as_percent_of_the_mean_size": 1.9, "mean_absolute_difference_in_changes_between_members_as_percent_of_their_mean_size": 1.7}, "CCSD(T) against ωB97M-V": {"on_each_member's_sign": {"agree": 3, "disagree": 0}, "on_each_pair's_order": {"agree": 3, "disagree": 0}, "mean_difference": -2.1, "mean_absolute_difference_as_percent_of_the_mean_size": 3.0, "mean_absolute_difference_in_changes_between_members_as_percent_of_their_mean_size": 3.7}, "ωB97M-V in C-PCM against ωB97M-V": {"on_each_member's_sign": {"agree": 3, "disagree": 0}, "on_each_pair's_order": {"agree": 3, "disagree": 0}, "mean_difference": -3.1, "mean_absolute_difference_as_percent_of_the_mean_size": 2.8, "mean_absolute_difference_in_changes_between_members_as_percent_of_their_mean_size": 2.8}}}]}